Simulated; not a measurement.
{"formula": "Fe5Co2", "space_group": "P-1", "property": "electric field gradients and quadrupole couplings", "method": {"name": "r²SCAN", "program": "our DFT code", "known_error": "In our tests on 74 crystals, none a known magnet or with a U, 83 quadrupole couplings lay typically 10% from the measured ones, but small ones can be far off, and in four salts with nearly degenerate d orbitals Fe's Mössbauer splittings were mostly 1.6 to 3 times too large."}, "notes": ["The gradients are for atoms at rest. Vzz is the tensor's principal value of largest size. A coupling is the size of eQVzz/h, for the isotope's tabulated quadrupole moment Q (Stone, IAEA, INDC(NDS)-0833, 2021). A site's number counts its element's sites in the structure's order.", "The gradients are those of the magnetic state, whose order, uneven filling of the orbitals or slight distortion can give a site a gradient or an asymmetry that the structure's symmetry forbids. Where it makes a site's atoms differ, the largest is given. An NQR line leaves out the hyperfine field of that order, which would split it.", "The remaining notes are on the crystal's structure and ground state.", "r²SCAN puts the magnetic metals Cr, Fe and Co too low in energy beside many of their compounds, so one that has been made can seem unstable, most of all where that element is among its competing phases.", "r²SCAN can give a metal moments that are too large, or that the real one lacks, and can choose the wrong order."], "caution": "Some of these results are doubtful; see the notes after them.", "structure": {"cell": {"a": 2.467, "b": 6.182, "c": 6.176, "alpha": 118.27, "beta": 97.43, "gamma": 97.76}, "sites": [["Fe", "1a", 0, 0, 0], ["Fe", "2i", 0.1543, 0.5718, 0.8584], ["Fe", "2i", 0.4293, 0.7169, 0.5708], ["Co", "2i", 0.286, 0.143, 0.7143]], "relaxed_in": "r²SCAN", "starting_structure": "a calculated one from the Alexandria database"}, "values": {"sites": {"Fe1": {"Vzz_1e21_V_per_m2": 1.89, "asymmetry": 0.52}, "Fe2": {"Vzz_1e21_V_per_m2": 1.1, "asymmetry": 0.58}, "Fe3": {"Vzz_1e21_V_per_m2": 0.97, "asymmetry": 0.3}, "Co": {"Vzz_1e21_V_per_m2": -1.92, "asymmetry": 0.95, "Vzz_axis": "at 36° to its shortest bond (to Fe)", "isotope": "59Co", "quadrupole_coupling_size_MHz": 19.5, "highest_NQR_line_MHz": 3.77}}}, "ground_state": {"method": "r²SCAN", "program": "our DFT code", "energy_above_hull_meV_per_atom": 43, "magnetic_order": "ferromagnetic"}, "repeats": [{"of": "a calculation of field gradients", "report": ["Electric field gradients at Co, by VASP in r²SCAN, for the crystal at rest. Vzz is the tensor's principal value of largest size, in 10²¹ V/m², and η its asymmetry. C_Q is the size of eQVzz/h, for ⁵⁹Co, which has spin 7/2 and Q = +420 mb. Every atom is held where it was in our DFT code's calculation of the field gradients.", "Co: Vzz = −1.92 at 36° to its shortest bond (to Fe) and η = 0.95, so ⁵⁹Co has C_Q = 19.5 MHz and its highest NQR line at 3.78 MHz.", "Vzz at other sites: Fe1 +1.96, Fe2 +1.15, Fe3 +1.00.", "In our tests in r²SCAN, gradients of over 10²¹ V/m² differed between the two codes by 2.5% in the median, and by 14% or more at one site in ten.", "The number of sites follows from the structure, which the repeat holds, so it isn't checked."]}], "notes_on_the_results": {"notes": ["By Löwdin's projections, Co's d orbitals hold 7.73 electrons, and dxy + dx²−y² − (dxz + dyz)/2 − dz² is −0.05, with z along the axis of Vzz. These counts move charge from anions to cations, so they compare only between sites with like neighbours, and to about 0.03 electron. A positive imbalance makes Vzz more positive, but uneven p orbitals, which aren't counted, often outweigh it.", "At Fe1, Fe2 and Fe3, a coarser mesh of k-points may change the gradient by up to a quarter, or by 0.04 × 10²¹ V/m² where it is small.", "Where the asymmetry is near 1, Vzz's sign and axis say little.", "The remaining notes are on the crystal's structure and ground state.", "The crystal lies 43 meV per atom above another structure of this formula, one from Alexandria in space group R-3m."]}, "run_times": {"this_property": ["Our DFT code, r²SCAN single point with electric field gradients, 2 runs (7 atoms, spin-polarised): 3.5 min (2,700 k-points) and 6.7 min (5,577 k-points) on 16 vCPUs (Intel Xeon).", "Our DFT code, r²SCAN single point (7 atoms, 1,232 k-points, spin-polarised): 3.2 min on 16 vCPUs (Intel Xeon).", "Together these used 3.6 vCPU-hours."]}}